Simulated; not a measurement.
{"formula": "YCo3", "space_group": "R-3m", "property": "magnetic ground state among collinear orders", "method": {"name": "r²SCAN", "program": "dft", "known_error": "On metals of V to Ni other than oxides and halides in our tests, it told rightly whether a magnet has a net moment or is an antiferromagnet in 82 of 96, made strong magnets' net moments 14% too large on average, and gave moments to 13 of 22 that have no magnetic order. Its competing phases and elements may have used any of our builds. Put on one zero, their energies agreed within 0.13 meV per atom in nine of ten, but about one magnetic run in fifty ended in another state."}, "notes": ["The moments are spins alone, and a site's is that within a sphere whose radius is about 0.4 of its atom's shortest bond.", "A label such as Co1 counts that element's sites, in the structure's order.", "A crystal with this formula and space group has been made, but this one began from another, predicted structure, and needn't have the same arrangement of atoms.", "r²SCAN puts the magnetic metals Cr, Fe and Co too low in energy beside many of their compounds, so one that has been made can seem unstable, most of all where that element is among its competing phases.", "Plain r²SCAN's moments in the antiferromagnetic metals that we tested were about right where the measured ones are large, but 1 to 2 μB too high where those are about 2 μB or less. Plain r²SCAN also gives moments, small or large, to many metals that have no magnetic order."], "caution": "Some of these results are doubtful; see the notes after them.", "values": {"magnetic_order": "antiferromagnetic", "kind_of_order_is_decided_in_this_method": true, "net_moment_μB_per_formula_unit": 0.0, "site_moments_μB": {"Co1": [1.92, -1.92], "Co2": [1.8, -1.8]}, "list_of_orders": [{"order": "the ground state's order (spins opposed in none of the Co1–Co2 pairs at 2.34 Å, none of the Co2–Co2 pairs at 2.41 Å and all of the Co1–Co2 pairs at 4.46 Å)", "energy_meV_per_magnetic_atom": -6.7}, {"order": "parallel spins", "energy_meV_per_magnetic_atom": 0}, {"order": "spins opposed in 1/3 of the Co1–Co2 pairs at 2.34 Å, 1/3 of the Co2–Co2 pairs at 2.41 Å and all of the Co1–Co2 pairs at 4.46 Å", "energy_meV_per_magnetic_atom": 197}]}, "measured": ["Measured on YCo3 (phase not stated): saturation moment per atom 0.38 μB (4.2 K, crystalline compound)."], "structure": {"cell": {"a": 4.008, "c": 14.387}, "sites": [["Y", "3a", 0, 0, 0], ["Co", "3b", 0, 0, 0.5], ["Co", "6c", 0, 0, 0.1912]], "relaxed_in": "r²SCAN", "starting_structure": "a calculated one from the Alexandria database"}, "ground_state": {"method": "r²SCAN", "program": "dft", "energy_above_hull_meV_per_atom": 53}, "notes_on_the_results": {"notes": ["By their coarse meshes of k-points, the list's energies can be several meV off.", "Another structure of this formula, a measured one (COD 1539690) in space group R-3m too but with its atoms arranged differently, lies 11 meV per atom below the crystal.", "Spins are parallel out to 4.01 Å, and opposed in all of the Co1–Co2 pairs at 4.44 Å and in none at 4.64 Å. The spins form alternating (001) layers, 4.8 Å apart.", "This is the lowest state found from 12 collinear starts. The list's distances and energies, per Co, are from rougher runs with fewer k-points, on the structure relaxed from parallel spins. With the two compared states relaxed and with the full k-points, this state lies 8.4 meV per Co below parallel spins. The list leaves out further states, from +215 up."]}}